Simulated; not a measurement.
{"formula": "Sn3AsTeS", "space_group": "P2_1/m", "property": "Bader charges", "method": {"name": "r²SCAN+rVV10, with Bader's analysis of the density", "program": "our DFT code", "known_error": "In our tests on over 100 crystals, our DFT code's and VASP's mean charges of an element differed by 0.01 e in the median, and by about 0.3 e at most, in perchlorates, where our DFT code's match a calculation with all the electrons."}, "notes": ["Sites are numbered by element in the order of the structure's list, and are given only where an element's atoms differ by 0.05 e or more.", "A Bader charge is not an oxidation state: in a salt it's usually smaller, and in an alloy it also counts how the atoms share the space.", "Our own script averages the atoms' charges, and gives any maximum of the density on a bond between two like atoms of a non-metal or metalloid to those atoms.", "Electrons between the atoms, as in an electride, count as an atom's unless the density has a maximum there.", "The values leave out spin–orbit coupling."], "values": {"mean_charges_e": {"Sn": 0.8, "As": -0.76, "Te": -0.63, "S": -1.01}, "charges_of_unlike_sites_e": {"Sn1": 0.63, "Sn2": 0.96, "Sn3": 0.8}, "mean_basin_volumes_Å3": {"Sn": 26.4, "As": 30.8, "Te": 35.9, "S": 28.3}}, "structure": {"cell": {"a": 8.615, "b": 4.125, "c": 10.344, "beta": 87.07}, "sites": [["Sn", "2e", 0.1, 0.25, 0.1212], ["Sn", "2e", 0.3203, 0.25, 0.4371], ["Sn", "2e", 0.642, 0.25, 0.1374], ["As", "2e", 0.1318, 0.25, 0.858], ["Te", "2e", 0.6282, 0.25, 0.828], ["S", "2e", 0.6208, 0.25, 0.4017]], "relaxed_in": "r²SCAN+rVV10", "starting_structure": "a calculated one from the Alexandria database"}, "ground_state": {"method": "r²SCAN+rVV10", "program": "our DFT code", "energy_above_hull_meV_per_atom": 112, "magnetic_order": "none"}, "notes_on_the_results": {"notes": ["The basins leave out 5% of the cell, where the density is under 0.001 electrons per bohr³."]}, "run_times": {"this_property": ["Our DFT code, r²SCAN+rVV10 single point with Bader charges (12 atoms, 240 k-points): 16 s on 16 vCPUs (AMD EPYC)."]}}